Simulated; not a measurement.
{"series": "Exchange of X in SiHX3 with H2O, in the gas", "what_changes": "the ligand X", "about": "These values are gathered from the members' own records, and the series may have further members that aren't given here. A pair of members is compared in the methods that have both. The methods disagree on it if two put it in opposite orders, each by more than any stated margin, and it's otherwise too close to tell if one is within that margin. Signs are counted likewise. A percentage is null where the mean size is within the margin. Agreement between methods doesn't show that they're right.", "quantities": [{"quantity": "the reaction's enthalpy at 298 K, in kJ/mol", "methods_and_checks": ["Single points, in Gaussian bases, on PBE0-D3(BJ) structures, with shared vibrational and spin–orbit terms. CCSD(T) is in a triple-zeta basis, with MP2's correction to quadruple zeta. A member may never have been made. The check that follows covers only the members that are marked as within it. On 30 measured exchange enthalpies (nearly all the mean, per ligand, of replacing all of a centre's halides, methyls or hydrides with HF or water), ωB97M-V is off by a mean of 5 kJ/mol (11%), and passes the marks that were set beforehand."], "members": [{"member": "SiHMe3 (X = Me)", "note": "It's within the check.", "ωB97M-V": -98.9, "PBE0-D3(BJ)": -92.0, "r²SCAN-D4": -102.1, "ωB97M(2)": -99.7, "CCSD(T)": -100.0}, {"member": "SiHCl3 (X = Cl)", "note": "It's within the check.", "ωB97M-V": -17.9, "PBE0-D3(BJ)": -12.4, "r²SCAN-D4": -18.3, "ωB97M(2)": -18.8, "CCSD(T)": -19.7}, {"member": "SiH(NMe2)3 (X = NMe2, dimethylamido)", "ωB97M-V": -40.3, "PBE0-D3(BJ)": -38.0, "r²SCAN-D4": -44.6, "ωB97M(2)": -40.4, "CCSD(T)": -40.1}], "agreement": {"margin": 4.0, "all methods": {"on_each_member's_sign": {"agree": 3, "disagree": 0}, "on_each_pair's_order": {"agree": 3, "disagree": 0}}, "PBE0-D3(BJ) against ωB97M-V": {"on_each_member's_sign": {"agree": 3, "disagree": 0}, "on_each_pair's_order": {"agree": 3, "disagree": 0}, "mean_difference": 4.9, "mean_absolute_difference_as_percent_of_the_mean_size": 9.4, "mean_absolute_difference_in_changes_between_members_as_percent_of_their_mean_size": 5.7}, "r²SCAN-D4 against ωB97M-V": {"on_each_member's_sign": {"agree": 3, "disagree": 0}, "on_each_pair's_order": {"agree": 3, "disagree": 0}, "mean_difference": -2.63, "mean_absolute_difference_as_percent_of_the_mean_size": 5.0, "mean_absolute_difference_in_changes_between_members_as_percent_of_their_mean_size": 4.8}, "ωB97M(2) against ωB97M-V": {"on_each_member's_sign": {"agree": 3, "disagree": 0}, "on_each_pair's_order": {"agree": 3, "disagree": 0}, "mean_difference": -0.6, "mean_absolute_difference_as_percent_of_the_mean_size": 1.1, "mean_absolute_difference_in_changes_between_members_as_percent_of_their_mean_size": 1.0}, "CCSD(T) against ωB97M-V": {"on_each_member's_sign": {"agree": 3, "disagree": 0}, "on_each_pair's_order": {"agree": 3, "disagree": 0}, "mean_difference": -0.9, "mean_absolute_difference_as_percent_of_the_mean_size": 2.0, "mean_absolute_difference_in_changes_between_members_as_percent_of_their_mean_size": 2.5}}}, {"quantity": "the saddle point's enthalpy over the separate reactants at 298 K, in kJ/mol", "methods_and_checks": ["Single points, in Gaussian bases, on PBE0-D3(BJ) structures, with shared vibrational and spin–orbit terms. CCSD(T) is in a triple-zeta basis, with MP2's correction to quadruple zeta. A member may never have been made. The check that follows covers only the members that are marked as within it. A check on 9 measured activation energies (of β-hydride elimination from alkyls of B, Al and Ga, and of the decay of SiH4, Si2H6 and GeH4) missed its marks, as only 5 gave a saddle in PBE0. With ωB97M-V added for such saddles, 9 of the same cases give one, and ωB97M-V is off by a mean of 10 kJ/mol (6.3%), and most on Si2H6, whose saddle lies under its products. Its changes between like molecules are 83% off, and too few are clear for a verdict. Any complex of the two reactants isn't calculated here. Where a Lewis acid meets a base such as NH3 or H2O, the barrier from their complex can be higher by 100 kJ/mol or more."], "members": [{"member": "SiHMe3 (X = Me)", "ωB97M-V": 188.7, "PBE0-D3(BJ)": 181.7, "r²SCAN-D4": 175.6, "ωB97M(2)": 196.4, "CCSD(T)": 197.7}, {"member": "SiHCl3 (X = Cl)", "ωB97M-V": 69.9, "PBE0-D3(BJ)": 64.9, "r²SCAN-D4": 60.7, "ωB97M(2)": 76.5, "CCSD(T)": 79.4}, {"member": "SiH(NMe2)3 (X = NMe2, dimethylamido)", "ωB97M-V": 66.8, "PBE0-D3(BJ)": 60.4, "r²SCAN-D4": 54.6, "ωB97M(2)": 68.5, "CCSD(T)": 69.8}], "agreement": {"margin": 4.0, "all methods": {"on_each_member's_sign": {"agree": 3, "disagree": 0}, "on_each_pair's_order": {"agree": 2, "disagree": 0, "too_close_to_tell": 1}}, "PBE0-D3(BJ) against ωB97M-V": {"on_each_member's_sign": {"agree": 3, "disagree": 0}, "on_each_pair's_order": {"agree": 2, "disagree": 0, "too_close_to_tell": 1}, "mean_difference": -6.13, "mean_absolute_difference_as_percent_of_the_mean_size": 5.7, "mean_absolute_difference_in_changes_between_members_as_percent_of_their_mean_size": 1.6}, "r²SCAN-D4 against ωB97M-V": {"on_each_member's_sign": {"agree": 3, "disagree": 0}, "on_each_pair's_order": {"agree": 2, "disagree": 0, "too_close_to_tell": 1}, "mean_difference": -11.5, "mean_absolute_difference_as_percent_of_the_mean_size": 10.6, "mean_absolute_difference_in_changes_between_members_as_percent_of_their_mean_size": 3.2}, "ωB97M(2) against ωB97M-V": {"on_each_member's_sign": {"agree": 3, "disagree": 0}, "on_each_pair's_order": {"agree": 2, "disagree": 0, "too_close_to_tell": 1}, "mean_difference": 5.33, "mean_absolute_difference_as_percent_of_the_mean_size": 4.9, "mean_absolute_difference_in_changes_between_members_as_percent_of_their_mean_size": 4.9}, "CCSD(T) against ωB97M-V": {"on_each_member's_sign": {"agree": 3, "disagree": 0}, "on_each_pair's_order": {"agree": 2, "disagree": 0, "too_close_to_tell": 1}, "mean_difference": 7.17, "mean_absolute_difference_as_percent_of_the_mean_size": 6.6, "mean_absolute_difference_in_changes_between_members_as_percent_of_their_mean_size": 5.3}}}]}